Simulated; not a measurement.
{"formula": "FeRuRhGa", "space_group": "F-43m", "property": "Bader charges", "method": {"name": "r²SCAN, with Bader's analysis of the density", "program": "our DFT code", "known_error": "In our tests on over 100 crystals, our DFT code's and VASP's mean charges of an element differed by 0.01 e in the median, and by about 0.3 e at most, in perchlorates, where our DFT code's match a calculation with all the electrons."}, "notes": ["A Bader charge is not an oxidation state: in a salt it's usually smaller, and in an alloy it also counts how the atoms share the space.", "Our own script averages the atoms' charges, and gives any maximum of the density on a bond between two like atoms of a non-metal or metalloid to those atoms.", "Electrons between the atoms, as in an electride, count as an atom's unless the density has a maximum there.", "The remaining notes are on the crystal's structure and ground state.", "r²SCAN can give a metal moments that are too large, or that the real one lacks, and can choose the wrong order."], "values": {"mean_charges_e": {"Fe": 0.69, "Ru": -0.52, "Rh": -0.68, "Ga": 0.51}, "mean_basin_volumes_Å3": {"Fe": 10.0, "Ru": 16.1, "Rh": 16.1, "Ga": 11.0}}, "structure": {"cell": {"a": 5.97}, "sites": [["Fe", "4a", 0, 0, 0], ["Ru", "4c", 0.25, 0.25, 0.25], ["Rh", "4d", 0.75, 0.75, 0.75], ["Ga", "4b", 0.5, 0.5, 0.5]], "relaxed_in": "r²SCAN", "starting_structure": "a calculated one from the Alexandria database"}, "ground_state": {"method": "r²SCAN", "program": "our DFT code", "energy_above_hull_meV_per_atom": 0, "magnetic_order": "ferromagnetic"}, "run_times": {"this_property": ["Our DFT code, r²SCAN single point with Bader charges (4 atoms, 16×16×16 k-mesh, spin-polarised): 53 s on 4 vCPUs (AMD EPYC)."]}}